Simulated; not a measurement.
{"formula": "Mg5Rh", "space_group": "C2/m", "property": "Bader charges", "method": {"name": "r²SCAN, with Bader's analysis of the density", "program": "our DFT code", "known_error": "In our tests on over 100 crystals, our DFT code's and VASP's mean charges of an element differed by 0.01 e in the median, and by about 0.3 e at most, in perchlorates, where our DFT code's match a calculation with all the electrons."}, "notes": ["Sites are numbered by element in the order of the structure's list, and are given only where an element's atoms differ by 0.05 e or more.", "A Bader charge is not an oxidation state: in a salt it's usually smaller, and in an alloy it also counts how the atoms share the space.", "Our own script averages the atoms' charges, and gives any maximum of the density on a bond between two like atoms of a non-metal or metalloid to those atoms.", "Electrons between the atoms, as in an electride, count as an atom's unless the density has a maximum there."], "caution": "The crystal's structure or ground state is in some doubt; see the notes after the results.", "structure": {"cell": {"a": 10.665, "b": 3.252, "c": 7.167, "beta": 110.28}, "sites": [["Mg", "2a", 0, 0, 0], ["Mg", "4i", 0.3385, 0, 0.2057], ["Mg", "4i", 0.357, 0, 0.6409], ["Rh", "2c", 0, 0, 0.5]], "relaxed_in": "r²SCAN", "starting_structure": "a calculated one from the Alexandria database"}, "values": {"mean_charges_e": {"Mg": 0.97, "Rh": -4.83}, "charges_of_unlike_sites_e": {"Mg1": -0.23, "Mg2": 1.21, "Mg3": 1.33}, "mean_basin_volumes_Å3": {"Mg": 12.3, "Rh": 54.9}}, "ground_state": {"method": "r²SCAN", "program": "our DFT code", "energy_above_hull_meV_per_atom": 42, "magnetic_order": "none"}, "notes_on_the_results": {"notes": ["The remaining notes are on the crystal's structure and ground state.", "Learned potentials relaxed some other structures of this formula and put them higher, and DFT didn't calculate them, so one may still be lower."]}, "run_times": {"this_property": ["Our DFT code, r²SCAN single point with Bader charges (6 atoms, 800 k-points): 33 s on 4 vCPUs (AMD EPYC)."]}}